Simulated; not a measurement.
{"formula": "Ca3Ga2Ge3O12", "space_group": "Ia-3d", "property": "dielectric response", "method": {"name": "r²SCAN perturbation theory, at 0 K", "program": "dft", "known_error": "In our tests against measurements, in r²SCAN, electronic permittivities of main-group and closed-shell compounds were typically 4% too high (65 crystals), and static ones under 20 were 4% off (85, mostly measured at room temperature)."}, "notes": ["The indices and the reflectance, at normal incidence, hold well below the gap and above the vibrations, and the polarisability is by Clausius and Mossotti's relation.", "Tensors have x along a and y in the plane of a and b, and a Born tensor is that of the atom at its site's listed position, with a row for each direction of the field.", "The listed frequencies are harmonic, at Γ and transverse, with each degenerate set given once. Stability away from Γ wasn't calculated.", "The remaining notes are on the crystal's structure and ground state.", "The gap in r²SCAN is typically 20 to 30% too narrow, by our tests."], "values": {"static_permittivity": 9.99, "electronic_permittivity": 3.5, "ionic_permittivity": 6.49, "refractive_index": 1.87, "principal_refractive_indices": [1.87, 1.87, 1.87], "birefringence": 0.0, "reflectance_below_the_gap": 0.092, "electronic_polarisability_Å3_per_formula_unit": 24.9, "static_permittivity_tensor": [[9.99, 0, 0], [0, 9.99, 0], [0, 0, 9.99]], "electronic_permittivity_tensor": [[3.5, 0, 0], [0, 3.5, 0], [0, 0, 3.5]], "born_charges_e": [{"site": "Ca", "mean": 2.43, "tensor": [[2.64, 0, 0], [0, 2.33, 0.22], [0, 0.22, 2.33]]}, {"site": "Ga", "mean": 3.49, "tensor": [[3.49, -0.37, -0.11], [-0.11, 3.49, -0.37], [-0.37, -0.11, 3.49]]}, {"site": "Ge", "mean": 3.22, "tensor": [[3.43, 0, 0], [0, 3.12, -0.24], [0, 0.24, 3.12]]}, {"site": "O", "mean": -2.0, "tensor": [[-1.93, 0.06, -0.36], [0.13, -1.66, 0.09], [-0.48, 0.16, -2.39]]}], "infrared_active_frequencies_cm-1": [116, 124, 167, 174, 206, 242, 260, 303, 312, 345, 385, 395, 432, 488, 676, 700, 748], "permittivity_that_each_adds": [0.06, 0.01, 0.31, 0.1, 0.08, 0.0, 1.9, 0.12, 0.3, 1.61, 0.66, 0.5, 0.02, 0.02, 0.38, 0.37, 0.04], "other_optical_frequencies_cm-1": [121, 141, 142, 148, 150, 151, 152, 161, 162, 163, 181, 181, 186, 190, 197, 204, 209, 227, 230, 240, 243, 248, 249, 264, 268, 275, 281, 292, 292, 300, 313, 314, 325, 330, 332, 333, 335, 336, 337, 340, 347, 350, 352, 375, 379, 383, 384, 400, 409, 417, 437, 444, 458, 471, 474, 486, 490, 490, 491, 494, 498, 512, 536, 655, 662, 682, 684, 704, 717, 724, 747, 751, 773, 779, 780, 790, 792, 800, 817, 828], "highest_polar_longitudinal_frequency_cm-1": 800}, "measured": ["The measured refractive index is 1.814, for visible light, by grain immersion, on a powder (Swanson et al., NBS Circular 539, 1960).", "An index that is measured with visible or near-infrared light lies above its long-wavelength limit, and the more so the nearer the light is to the gap.", "Measured: refractive index 1.846 (at 589 nm)."], "structure": {"cell": {"a": 12.254}, "sites": [["Ca", "24c", 0.125, 0, 0.25], ["Ga", "16a", 0, 0, 0], ["Ge", "24d", 0.375, 0, 0.25], ["O", "96h", 0.0335, 0.0503, 0.6507]], "relaxed_in": "r²SCAN", "starting_structure": "a measured one from the Crystallography Open Database"}, "ground_state": {"method": "r²SCAN", "program": "dft", "energy_above_hull_meV_per_atom": 0, "magnetic_order": "none"}, "notes_on_the_results": {"notes": ["Of the 6.49 that the ions add to the mean permittivity, 1.90 comes from the vibration at 260 cm⁻¹ (kinetic energy 56% Ga, 18% O, 16% Ge and 10% Ca), 1.61 from that at 345 cm⁻¹ (59% Ca and 23% O) and 0.66 from that at 385 cm⁻¹ (85% O). The lowest vibration that adds 0.1 or more is at 167 cm⁻¹ (42% Ca, 29% Ge and 22% O), and adds 0.31. The polar vibrations' mean frequency, weighted by what each adds and taken over inverse squares, is 299 cm⁻¹. That leaves out those under 167 cm⁻¹, which together add only 0.07.", "The lowest optical vibration's kinetic energy is 39% Ge, 37% Ga and 18% O, and the highest one's 85% O and 14% Ge.", "The structure's symmetry forbids piezoelectricity."]}, "run_times": {"this_property": ["r²SCAN DFPT Γ-point phonons, permittivity and Born charges with their ground state (80 atoms, 3×3×3 k-mesh, further k-points of its own for the field's response): 8.3 min on 16 vCPUs (Intel Xeon)."]}}